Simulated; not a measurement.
{"title": "Selective deposition: the packing of a layer of BuNH₂ [butylamine] on bare Ru(0001)", "series": [{"series": "Selective deposition: a layer of BuNH₂ [butylamine] on each surface", "what_changes": "the surface"}, {"series": "Selective deposition: a layer of each inhibitor on bare Ru(0001)", "what_changes": "the inhibitor"}], "layer": "a layer of C₄H₁₀N from BuNH₂, held by C–Ru and N–Ru bonds", "equation": "BuNH₂ → C₄H₁₀N* + ½ H₂", "notation": "A star marks what is bound to the surface.", "method": {"slab": "The slab was cut from the bulk crystal, with 4 atomic layers. The lowest 2 are held at the bulk's places. Its pattern was then repeated in a wider cell. For this record DFT relaxed all but the 50 held atoms of the slab's 100 (Ru₁₀₀), in a periodic cell of 13.49 by 13.49 Å at 120° (1.57 nm²) that is 25 Å high.", "dft": "Plane-wave PAW DFT, with a cutoff of 510 eV (around which the plane waves fade out), a 2×2 mesh of k-points shifted from Γ by 0.5 and 0.5 of a step, Gaussian smearing of 0.2 eV and a dipole correction. Each gas is one molecule in a box, at the same cutoff. Structures were converged on r²SCAN+rVV10's own forces, nearly always to 0.04 eV/Å, and to 0.1 unless a doubt says otherwise, by our optimiser, in which a learned potential only chooses the next point. Each energy is then a single point with a search for lower electronic states, magnetic ones included. The values in optB88-vdW, rev-vdW-DF2 and RPBE are such single points on r²SCAN+rVV10's structures, and not those methods' own minima or saddles. RPBE has no dispersion term, so can put a state that dispersion binds, as it does a large adsorbed molecule, far too high.", "form": "Its form is the product of a first reaction on the clean face: scission of one of its C–H bonds. Our rule on r²SCAN+rVV10's rates picked it as the likeliest to last, of the forms that were calculated. The hydrogen that it leaves on the face is taken to go as H₂, with no barrier calculated. The fragment may well go on to lose more, which this layer leaves out.", "search": "Molecules were added one at a time, from 501 starts in all, which the potential PET-MAD (PET-MAD-S 1.6, learned from r²SCAN without spin), with D3(BJ) added, relaxed and ranked. The molecules could change their sites, and evenly spaced starts were tried too. The best were also annealed from 450 K with a second learned potential. At each listed coverage DFT took a few steps from the best few of each search, and relaxed the lowest. A lower packing may exist."}, "known_errors": ["This method's transition states missed our check against measurements: r²SCAN+rVV10 put 18 of 19, mostly of small molecules on silicon and metals, lower against the gas than experiments do, and was off by 0.38 eV on average (76% of their mean size, or 3.7 decades in a rate at 250 °C), and rev-vdW-DF2 by 0.30 eV (59%). A second check judged r²SCAN+rVV10's mean errors by pass marks that we fixed beforehand. Its measurements are mostly of small molecules, and its desorptions mostly of weakly bound ones, near 200 K. The 55 free-energy barriers to desorption from metals were 22% off, mostly too high, which passes, but is no better than guessing one value for all (rev-vdW-DF2 was 30% off, mostly too low, and misses). Without Au and Ag r²SCAN+rVV10's error is 32%, which would miss. The 31 on bare oxides and graphite were 18% off, which passes (rev-vdW-DF2 was 29% off, and misses). The 20 prefactors of desorption were 1.5 decades off, mostly too high, which only just passes, but is no better than guessing one value for all. The 16 free-energy barriers to a first reaction on metals were 26% off, mostly too low, which misses (rev-vdW-DF2 was 26% off, mostly too low, and misses). The 14 free-energy barriers to a layer's decomposition on metals were 51% off, mostly too high, which misses, and is no better than guessing one value for all (rev-vdW-DF2 was 50% off, and misses). The worst was four times too high, in a perfect layer that left its fragments no free site, and 3 more layers gave no value. The 10 chances that a precursor reacts at a collision were 4.2 decades off, too high in 8, which misses, and is no better than guessing one value for all (rev-vdW-DF2 was 4.0 decades off, too high in 8, and misses). About half of those references are our estimates from the dose that saturates a face, whereas the calculation is for its best site. The 12 chances that H₂ or CH₄ reacts at a collision with a metal were 1.6 decades off, too high in 12, which passes (rev-vdW-DF2 was 1.0 decades off, too high in 10, and passes). The 43 full layers' densities were 27% off, which misses. On metals the outcome was right for 42 of 43 molecules that react on heating, and 18 of 27 that leave whole, which misses. Another 5 of its slowest cases hadn't ended. No rate was checked for a precursor of Mo, Ru or Hf, on a native oxide, or for any precursor on a layer.", "Of 30 random early layers that were searched again, twice as hard and from another seed, 28 (nine on conductors) were compared in r²SCAN+rVV10, as the other two had since been given another form. The full layer's count changed in 10 (36%), by one molecule in seven and by two in three, so its density is rough. At the same coverage the mean energy of adding moved by 0.05 eV on average (4% of its mean size), either way. The first molecule's moved by over 0.1 eV in five, and by 0.69 eV (32%) at most.", "Every molecule takes one form, that of the first on the clean face, and counts only if it lies about as close to the face as that. Later reactions, such as further bonds to the face or cross-links, are left out, as are the barriers to adding each molecule. The cell holds a whole number of molecules, so the density comes in steps of 0.63 per nm². A real layer has disorder and gaps that so small a cell can't show.", "Energies are electronic ones, extrapolated to no smearing, with no zero-point, thermal or entropy terms and no spin–orbit coupling. They hold for this slab and coverage, and the slab's size wasn't varied for this case.", "These are calculated steps on ideal slabs, and no forecast of whether or where a film grows, even where the methods agree. A rule that we built on such steps called 22 of 50 published cases of selective deposition rightly (44%), where always saying “no selectivity” gets 25."], "coverages": {"about": "An energy of adding is the equation's, for each molecule that was added since the row before, and is negative where that is favourable. Heights are those of each molecule's top atom above the clean face's four highest heavy atoms. The hidden share and the widest opening (a circle's diameter) are of the molecules' van der Waals spheres, seen from straight above. The spacing is the mean distance to the nearest molecule's foot. Charges are Bader's, for each molecule's largest fragment. All but the energies are r²SCAN+rVV10's.", "in_order": [{"molecules": 0, "per_nm2": 0.0, "dipole_e_Å": 0.04, "work_function_eV": 5.14}, {"molecules": 1, "per_nm2": 0.6, "energy_of_adding_eV": {"r²SCAN+rVV10": -1.46, "rev-vdW-DF2": -1.25, "optB88-vdW": -1.18, "RPBE": 0.3}, "bonds_to_the_face": {"C–Ru": {"for_each_molecule": 2.0, "mean_Å": 2.3}, "N–Ru": {"for_each_molecule": 1.0, "mean_Å": 2.19}}, "heights_Å": [4.5], "spacing_Å": 13.5, "hidden_share": 0.21, "widest_opening_Å": 8.9, "charge_e": -0.15, "dipole_e_Å": 0.82, "work_function_eV": 4.24}, {"molecules": 2, "per_nm2": 1.3, "bonds_to_the_face": {"C–Ru": {"for_each_molecule": 1.5, "mean_Å": 2.26}, "N–Ru": {"for_each_molecule": 1.0, "mean_Å": 2.18}}, "heights_Å": [4.7, 4.7], "spacing_Å": 6.5, "hidden_share": 0.4, "widest_opening_Å": 6.8, "charge_e": -0.18, "dipole_e_Å": 1.31, "work_function_eV": 3.67}, {"molecules": 3, "per_nm2": 1.9, "bonds_to_the_face": {"C–Ru": {"for_each_molecule": 1.7, "mean_Å": 2.3}, "N–Ru": {"for_each_molecule": 1.0, "mean_Å": 2.18}}, "heights_Å": [4.0, 4.0, 4.9], "spacing_Å": 6.3, "hidden_share": 0.61, "widest_opening_Å": 4.5, "charge_e": -0.25, "dipole_e_Å": 1.71, "work_function_eV": 3.21}, {"molecules": 4, "per_nm2": 2.5, "is": "the full layer", "bonds_to_the_face": {"C–Ru": {"for_each_molecule": 1.0, "mean_Å": 2.17}, "N–Ru": {"for_each_molecule": 1.0, "mean_Å": 2.19}}, "heights_Å": [4.0, 4.0, 4.0, 4.8], "spacing_Å": 5.7, "hidden_share": 0.8, "widest_opening_Å": 2.3, "charge_e": -0.27, "dipole_e_Å": 1.87, "work_function_eV": 3.01}, {"molecules": 5, "per_nm2": 3.2, "is": "one more than the full layer", "bonds_to_the_face": {"C–Ru": {"for_each_molecule": 1.0, "mean_Å": 2.18}, "N–Ru": {"for_each_molecule": 1.0, "mean_Å": 2.19}}, "heights_Å": [4.1, 4.9, 4.9, 5.0, 5.0], "spacing_Å": 4.6, "hidden_share": 0.91, "widest_opening_Å": 2.1, "charge_e": -0.3, "dipole_e_Å": 2.02, "work_function_eV": 2.81}]}, "full_layer": {"criterion": "By our own criterion the layer is full once further molecules would each gain over 1.1 eV less than the first, on average. That is, roughly and within bounds of our own, how much more weakly a molecule could bind and still be taken up and stay at 200 °C.", "molecules": 4, "per_nm2": 2.5, "count_by_each_method_among_the_listed_coverages": {"r²SCAN+rVV10": 4, "rev-vdW-DF2": 4, "optB88-vdW": 5, "RPBE": 4}}, "values": [{"quantity": "the energy of adding the first molecule", "eV": {"r²SCAN+rVV10": -1.46, "rev-vdW-DF2": -1.25, "optB88-vdW": -1.18, "RPBE": 0.3}, "agreement": "The slab's 3 methods with dispersion agree on the sign, and span 0.28 eV, or 19% of r²SCAN+rVV10's value. RPBE, without dispersion, has the opposite sign to r²SCAN+rVV10."}, {"quantity": "the mean energy of adding a molecule, up to the full layer", "eV": {"r²SCAN+rVV10": -1.12, "rev-vdW-DF2": -0.93, "optB88-vdW": -0.96, "RPBE": 0.7}, "agreement": "The slab's 3 methods with dispersion agree on the sign, and span 0.19 eV, or 17% of r²SCAN+rVV10's value. RPBE, without dispersion, has the opposite sign to r²SCAN+rVV10."}], "notes": ["On a 3×3 mesh of k-points, r²SCAN+rVV10 moves the first molecule's energy by +0.02 eV (1%).", "On a 3×3 mesh of k-points, r²SCAN+rVV10 moves the full layer's mean energy by +0.01 eV (1%)."], "structure": {"about": "The full layer as r²SCAN+rVV10 relaxed it, in Å, without the hydrogens on carbon. The vacuum lies along +z.", "cell_in_the_plane": [[13.49, 0.0], [-6.74, 11.68]], "molecules": ["C 6.94 3.88 16.66; C 6.90 3.97 15.13; C 6.93 5.38 14.54; C 8.12 6.18 15.04; N 9.38 5.60 14.52; H 10.18 6.16 14.81; H 9.52 4.67 14.89", "C -2.67 2.39 15.62; C -2.46 0.91 15.36; C -1.21 0.56 14.55; C 0.02 1.25 15.12; N 1.25 0.71 14.52; H 2.08 1.20 14.85; H 1.36 -0.27 14.76", "C -2.18 8.68 15.67; C -0.74 8.77 15.20; C -0.41 9.99 14.34; C -0.68 11.27 15.13; N 0.06 12.39 14.52; H -0.27 13.28 14.89; H 1.05 12.32 14.74", "C 4.95 8.25 15.57; C 3.52 8.70 15.33; C 2.64 7.73 14.53; C 2.70 6.31 15.07; N 1.58 5.51 14.54; H 1.64 4.55 14.84; H 0.69 5.88 14.89"], "atoms_of_the_face_that_they_are_bonded_to": "Ru 12.13 0.78 12.38; Ru 6.74 0.80 12.34; Ru 1.36 0.78 12.34; Ru 9.46 5.46 12.34; Ru 6.75 5.44 12.38; Ru 1.37 5.43 12.36; Ru 2.72 7.79 12.37; Ru -1.32 10.10 12.37"}, "run_times": ["search for a layer's packing with the learned potential PET-MAD and D3(BJ), 7 runs (115 to 205 atoms): 299 to 1,229 s each on 32 vCPUs (AMD EPYC, Intel Xeon).", "r²SCAN+rVV10 relaxation, with the learned potential PET-MAD choosing the steps, 3 runs (100 to 145 atoms): 84 to 270 s each on 16 vCPUs (AMD EPYC, Intel Xeon).", "r²SCAN+rVV10 single point, with a search for lower electronic states, 9 runs (100 to 190 atoms): 1,199 to 2,624 s each on 16 vCPUs (AMD EPYC, Intel Xeon).", "anneals by molecular dynamics, and relaxations with a learned potential, and not DFT, 6 runs (115 to 190 atoms): 123 to 208 s each on one shared H100.", "r²SCAN+rVV10 start of a relaxation, with the learned potential PET-MAD choosing the steps, 30 runs (115 to 190 atoms): 187 to 678 s each on 16 vCPUs (AMD EPYC, Intel Xeon).", "r²SCAN+rVV10 relaxation of a molecule in the DFT code, with the learned potential PET-MAD choosing the steps, 2 runs (2 to 16 atoms): 13 to 57 s each on 8 vCPUs (AMD EPYC, Intel Xeon).", "r²SCAN+rVV10 single point of a molecule in the DFT code, with a search for lower electronic states, 2 runs (2 to 16 atoms): 14 to 154 s each on 8 vCPUs (AMD EPYC, Intel Xeon).", "search for a layer's weakest molecule with the learned potential PET-MAD and D3(BJ) (160 atoms): 106 s on 16 vCPUs (AMD EPYC).", "rev-vdW-DF2 single point, with a search for lower electronic states, 7 runs (100 to 175 atoms): 384 to 1,015 s each on 16 vCPUs (AMD EPYC, Intel Xeon).", "optB88-vdW single point, with a search for lower electronic states, 7 runs (100 to 175 atoms): 565 to 830 s each on 16 vCPUs (AMD EPYC, Intel Xeon).", "RPBE single point, with a search for lower electronic states, 7 runs (100 to 175 atoms): 387 to 827 s each on 16 vCPUs (AMD EPYC).", "rev-vdW-DF2 single point of a molecule in the DFT code, with a search for lower electronic states, 2 runs (2 to 16 atoms): 14 to 28 s each on 8 vCPUs (AMD EPYC).", "optB88-vdW single point of a molecule in the DFT code, with a search for lower electronic states, 2 runs (2 to 16 atoms): 14 to 31 s each on 8 vCPUs (AMD EPYC).", "RPBE single point of a molecule in the DFT code, with a search for lower electronic states, 2 runs (2 to 16 atoms): 7 to 17 s each on 8 vCPUs (AMD EPYC).", "r²SCAN+rVV10 single point, with a search for lower electronic states, 3 runs (100 to 160 atoms): 806 to 1,092 s each on 32 vCPUs (AMD EPYC, Intel Xeon)."]}